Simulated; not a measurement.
{"material": "Cu₃Au(111) on BeAl₂O₄(100) (olivine structure)", "family": "metal films on oxides and halides", "design": {"metal": "Cu3Au(111)", "substrate": "BeAl2O4(100)"}, "interface": "Cu₃Au(111) on BeAl₂O₄(100) (olivine structure)", "metal_structure": "L1₂", "model": "A clean film on a clean face, at 0 K. It is strained to a common cell with at least six of its atoms to a layer, and never to a smaller one or a multiple of that, even where the two lattices match, so it usually meets the face at many different sites. The work of adhesion is the work to part them, or twice the metal's surface energy if that is less. The contact angle follows from it by the Young–Dupré equation.", "method": "r²SCAN+rVV10 with PAW at 450 eV, in the DFT code. The learned potential PET-MAD searched for the face's reconstruction and the film's placing, and DFT relaxed the lowest that it found, with the ceramic's lower half held and the film's outer layers rigid. There is no dipole correction. Each material's crystal and surface energy, and an insulator's band edges, were calculated once beforehand, and aren't among this design's timed runs.", "check_against_measurements": {"summary": "The work of adhesion was compared with published wetting, mostly read at second hand (Harding 1970, Ogino 1973, Li 1992, Gladkikh 2015, and others). Nearly all is of liquid drops, whose works were divided by 0.78, the median ratio of the liquids' measured tensions to the calculated surface energies. On 46 pairs, changes were 0.73 J/m² off, against 0.84 for predicting none, but changes of substrate alone were no better than predicting none, and Fe, Co and Ni on silica came out about 1 J/m² too low. So the least change is supported only for a change of metal. A single contact angle, fitted to all pairs, does better, at 0.60. Pairs that reacted in the laboratory were left out, though some are allowed here, such as Ti on MgO. The angle was not scored, and the height and the barrier are unchecked. Three pairs that were found later, on Y₂O₃ and BaTiO₃, were missed by 0.4 to 0.6 J/m², and leave those figures nearly as they are. Only 16 of the listed crystals were compared, so the rest are unchecked, as are films of Sb, Bi and compounds.", "properties": {"work of adhesion": {"bar": "missed, with an error in a change of 0.73 J/m² where at most 0.45 was allowed, and 73% of signs right where 80% were needed", "least_change_taken_as_resolved": "0.8 J/m²"}}, "failed": {"a work of adhesion's change between two substrates": "an error in a change of 0.68 J/m², against a bar of 0.45 and 0.60 for predicting no change"}}, "warnings": ["The film is perfectly ordered, and none of its elements is let gather at a face. Its contact angle is only formal."], "work_of_adhesion_J_per_m2": 1.59, "work_to_part_J_per_m2": 1.59, "work_to_part_before_sides_relax_J_per_m2": 2.05, "work_to_part_by_PET_MAD_J_per_m2": 1.17, "given_back_as_sides_relax_J_per_m2": {"film": 0.13, "ceramic": 0.32}, "contact_angle_degrees": 91, "metal_surface_energy_J_per_m2": 1.63, "ceramic_surface_energy_mean_of_both_faces_J_per_m2": 2.44, "first_layer_above_highest_ceramic_atom_angstrom": 1.96, "first_layer_to_nearest_ceramic_atom": {"Au–Al": {"least_angstrom": 2.43, "mean_angstrom": 2.98, "film_atoms": 2, "film_atoms_near_the_least": 1, "near_means_within_angstrom": 0.35}, "Au–O": {"least_angstrom": 3.08, "mean_angstrom": 3.25, "film_atoms": 2, "film_atoms_near_the_least": 2, "near_means_within_angstrom": 0.35}, "Au–Be": {"least_angstrom": 3.18, "mean_angstrom": 3.73, "film_atoms": 2, "film_atoms_near_the_least": 1, "near_means_within_angstrom": 0.35}, "Cu–Al": {"least_angstrom": 2.44, "mean_angstrom": 2.76, "film_atoms": 6, "film_atoms_near_the_least": 5, "near_means_within_angstrom": 0.35}, "Cu–O": {"least_angstrom": 2.13, "mean_angstrom": 2.53, "film_atoms": 6, "film_atoms_near_the_least": 4, "near_means_within_angstrom": 0.35}, "Cu–Be": {"least_angstrom": 3.18, "mean_angstrom": 3.41, "film_atoms": 6, "film_atoms_near_the_least": 5, "near_means_within_angstrom": 0.35}}, "in_the_top_angstrom_of_a_cell_of_the_bare_face": "4 O, 1 Al and 1 Be", "area_angstrom2": 48.3, "film_principal_strains": [0.0398, -0.0298], "angle_as_laid_between_film_shortest_in_plane_bond_and_face_shortest_repeat_degrees": 31.7, "k_mesh": [5, 3, 1], "electron_barrier_with_HSE06_edges_eV": 5.12, "ceramic_HSE06_gap_on_its_mesh_eV": 8.39, "barrier_range_over_the_middle_atoms_eV": 0.45, "barrier_definition": "The bulk's HSE06 conduction edge, lined up on the electrostatic potential at the slab's middle atoms, less the slab's r²SCAN+rVV10 Fermi level. The range is the span of those atoms' line-ups. That span is between single sites of a thin, relaxed slab, and isn't the mean's error. In 173 test designs the innermost atoms alone moved the mean by at most about 0.25 eV.", "bulk_HSE06_and_r2SCAN_edges_seconds_on_16_CPUs": 66, "crystals": ["BeAl₂O₄ is indexed in Pnma, with a = 9.386 Å, b = 5.464 Å, c = 4.415 Å, as DFT relaxed it. It started from the Crystallography Open Database's entry 9005861, which PET-MAD relaxed first.", "Cu₃Au is indexed in Pm-3m, with a = 3.716 Å, as DFT relaxed it. It started from the Crystallography Open Database's entry 9013496, which PET-MAD relaxed first."], "structure_relaxed_by_PET_MAD": {"cell_angstrom": [[-5.464, 0.0, 0.0], [0.0, -8.831, 0.0], [0.0, 0.0, 27.595]], "elements": ["Al", "Al", "O", "O", "O", "O", "Be", "Be", "O", "O", "O", "O", "Al", "Al", "Al", "Al", "O", "O", "O", "O", "Be", "Be", "O", "O", "O", "O", "Al", "Al", "Al", "Al", "O", "O", "O", "O", "Be", "Be", "O", "O", "O", "O", "Al", "Al", "Al", "Al", "O", "O", "O", "O", "Be", "Be", "O", "O", "O", "O", "Al", "Al", "Cu", "Cu", "Cu", "Cu", "Cu", "Cu", "Au", "Au", "Cu", "Cu", "Cu", "Cu", "Cu", "Cu", "Au", "Au", "Cu", "Cu", "Cu", "Cu", "Cu", "Cu", "Au", "Au", "Cu", "Cu", "Cu", "Cu", "Cu", "Cu", "Au", "Au"], "positions_angstrom": [[-4.1, -0.27, 5.519], [-4.1, -4.686, 5.519], [-0.084, -1.085, 5.5], [-0.084, -5.501, 5.5], [-2.651, -1.085, 5.5], [-2.651, -5.5, 5.5], [-1.367, -0.331, 6.069], [-1.367, -4.747, 6.069], [-1.367, -3.246, 6.333], [-1.367, -7.661, 6.333], [-4.099, -3.266, 6.449], [-4.099, -7.681, 6.449], [-0.07, -2.237, 7.04], [-0.07, -6.652, 7.04], [-2.664, -2.237, 7.04], [-2.664, -6.652, 7.04], [-1.367, -1.093, 7.7], [-1.367, -5.509, 7.7], [-4.099, -1.238, 7.851], [-4.099, -5.653, 7.851], [-4.099, -4.114, 8.078], [-4.099, -8.529, 8.078], [-5.369, -3.327, 8.639], [-5.369, -7.742, 8.639], [-2.829, -3.327, 8.64], [-2.829, -7.742, 8.64], [-1.366, -4.392, 9.202], [-1.366, -8.807, 9.202], [-4.098, -2.176, 9.652], [-4.098, -6.594, 9.653], [-0.087, -1.12, 10.205], [-0.089, -5.537, 10.213], [-2.647, -1.12, 10.205], [-2.645, -5.538, 10.212], [-1.367, -1.906, 10.81], [-1.366, -6.325, 10.826], [-1.366, -3.46, 10.954], [-1.366, -7.876, 10.95], [-4.099, -3.273, 11.172], [-4.099, -7.687, 11.177], [-5.42, -4.429, 11.793], [-5.422, -0.01, 11.794], [-2.778, -4.43, 11.791], [-2.776, -0.01, 11.792], [-1.367, -1.082, 12.35], [-1.367, -5.494, 12.376], [-4.099, -0.991, 12.554], [-4.099, -5.412, 12.552], [-4.099, -2.51, 12.718], [-4.099, -6.93, 12.722], [-5.405, -3.252, 13.346], [-5.418, -7.659, 13.351], [-2.791, -3.253, 13.345], [-2.779, -7.659, 13.35], [-1.366, -2.294, 13.576], [-1.367, -6.68, 13.643], [-8.198, -3.454, 15.505], [-5.426, -7.862, 15.511], [-6.83, -5.573, 15.845], [-4.096, -9.985, 15.769], [-5.462, -3.454, 15.51], [-8.23, -7.863, 15.51], [-4.096, -5.633, 15.656], [-6.828, -10.031, 15.78], [-5.422, -5.101, 17.846], [-8.204, -9.497, 17.868], [-4.095, -7.332, 17.71], [-6.826, -2.955, 17.737], [-8.231, -5.103, 17.847], [-5.449, -9.5, 17.87], [-6.825, -7.321, 17.772], [-4.093, -2.886, 17.746], [-8.191, -6.619, 19.95], [-5.459, -11.035, 19.95], [-4.093, -4.412, 19.95], [-6.825, -8.827, 19.95], [-5.459, -6.619, 19.95], [-8.191, -11.035, 19.95], [-6.825, -4.412, 19.95], [-4.093, -8.827, 19.95], [-8.191, -3.676, 22.095], [-5.459, -8.091, 22.095], [-6.825, -5.884, 22.095], [-4.093, -10.299, 22.095], [-5.459, -3.676, 22.095], [-8.191, -8.091, 22.095], [-4.093, -5.884, 22.095], [-6.825, -10.299, 22.095]]}, "structure_relaxed_by_DFT": {"cell_angstrom": [[-5.464, 0.0, 0.0], [0.0, -8.831, 0.0], [0.0, 0.0, 27.595]], "elements": ["Al", "Al", "O", "O", "O", "O", "Be", "Be", "O", "O", "O", "O", "Al", "Al", "Al", "Al", "O", "O", "O", "O", "Be", "Be", "O", "O", "O", "O", "Al", "Al", "Al", "Al", "O", "O", "O", "O", "Be", "Be", "O", "O", "O", "O", "Al", "Al", "Al", "Al", "O", "O", "O", "O", "Be", "Be", "O", "O", "O", "O", "Al", "Al", "Cu", "Cu", "Cu", "Cu", "Cu", "Cu", "Au", "Au", "Cu", "Cu", "Cu", "Cu", "Cu", "Cu", "Au", "Au", "Cu", "Cu", "Cu", "Cu", "Cu", "Cu", "Au", "Au", "Cu", "Cu", "Cu", "Cu", "Cu", "Cu", "Au", "Au"], "positions_angstrom": [[-4.1, -0.27, 5.519], [-4.1, -4.686, 5.519], [-0.084, -1.085, 5.5], [-0.084, -5.501, 5.5], [-2.651, -1.085, 5.5], [-2.651, -5.5, 5.5], [-1.367, -0.331, 6.069], [-1.367, -4.747, 6.069], [-1.367, -3.246, 6.333], [-1.367, -7.661, 6.333], [-4.099, -3.266, 6.449], [-4.099, -7.681, 6.449], [-0.07, -2.237, 7.04], [-0.07, -6.652, 7.04], [-2.664, -2.237, 7.04], [-2.664, -6.652, 7.04], [-1.367, -1.093, 7.7], [-1.367, -5.509, 7.7], [-4.099, -1.238, 7.851], [-4.099, -5.653, 7.851], [-4.099, -4.114, 8.078], [-4.099, -8.529, 8.078], [-5.369, -3.327, 8.639], [-5.369, -7.742, 8.639], [-2.829, -3.327, 8.64], [-2.829, -7.742, 8.64], [-1.366, -4.392, 9.202], [-1.366, -8.807, 9.202], [-4.098, -2.176, 9.637], [-4.098, -6.592, 9.639], [-0.084, -1.118, 10.205], [-0.086, -5.535, 10.213], [-2.649, -1.118, 10.205], [-2.646, -5.535, 10.213], [-1.366, -1.904, 10.802], [-1.366, -6.322, 10.817], [-1.366, -3.456, 10.95], [-1.366, -7.872, 10.946], [-4.098, -3.27, 11.17], [-4.098, -7.683, 11.175], [-5.42, -4.427, 11.786], [-5.421, -0.008, 11.785], [-2.776, -4.427, 11.786], [-2.776, -0.007, 11.785], [-1.366, -1.073, 12.337], [-1.366, -5.486, 12.366], [-4.098, -0.987, 12.552], [-4.098, -5.407, 12.55], [-4.098, -2.508, 12.705], [-4.098, -6.928, 12.713], [-5.41, -3.246, 13.33], [-5.421, -7.654, 13.335], [-2.785, -3.245, 13.33], [-2.775, -7.654, 13.335], [-1.366, -2.28, 13.56], [-1.366, -6.671, 13.626], [-8.206, -3.469, 15.452], [-5.411, -7.883, 15.452], [-6.828, -5.586, 15.816], [-4.096, -9.993, 15.724], [-5.451, -3.468, 15.452], [-8.246, -7.883, 15.453], [-4.096, -5.639, 15.618], [-6.828, -10.054, 15.747], [-5.42, -5.141, 17.797], [-8.211, -9.536, 17.812], [-4.096, -7.375, 17.648], [-6.828, -3.001, 17.671], [-8.236, -5.141, 17.798], [-5.445, -9.536, 17.812], [-6.828, -7.365, 17.696], [-4.096, -2.926, 17.682], [-8.193, -6.636, 19.863], [-5.461, -11.052, 19.863], [-4.095, -4.429, 19.863], [-6.827, -8.844, 19.863], [-5.461, -6.636, 19.863], [-8.193, -11.052, 19.863], [-6.827, -4.429, 19.863], [-4.095, -8.844, 19.863], [-8.193, -3.693, 22.008], [-5.461, -8.108, 22.008], [-6.827, -5.9, 22.008], [-4.095, -10.316, 22.008], [-5.461, -3.693, 22.008], [-8.193, -8.108, 22.008], [-4.095, -5.9, 22.008], [-6.827, -10.316, 22.008]]}, "notes_on_the_results": {"warnings": ["The ceramic's top, from which the height is taken, is at its highest Al, and 0.28 Å above the bare face's. Of the atoms in its outer 1 Å, 2 of 2 Al have risen by 0.24 to 0.31 Å. The rest have kept their heights within 0.1 Å."]}, "run_times": ["search of a film's placings with PET-MAD (88 atoms): 73 s on 16 vCPUs (AMD EPYC).", "r²SCAN+rVV10 relaxation of a slab, 5 runs (32 to 88 atoms): 43 to 259 s each on 16 vCPUs (AMD EPYC, Intel Xeon).", "r²SCAN+rVV10 levels of a slab (88 atoms): 185 s on 16 vCPUs (AMD EPYC)."]}